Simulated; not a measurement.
{"material": "amorphous Ge₂₈Sb₉Te₆₃", "nominal_atomic_percent": {"Ge": 28.0, "Sb": 9.0, "Te": 63.0}, "how_its_cells_were_made": "A learned potential (a NEP) cooled 6 melts of about 100 atoms (starting temperature 1200 K) at 0.7 to 2.1 K/ps, under 0.3 GPa, and another, PET-MAD, annealed them. VASP, in r²SCAN+rVV10 without spin, then relaxed each glass's atoms and volume at 0 K. The melts were cooled under a load, which was chosen to bring six trial glasses near their measured densities. So fast a quench leaves more disorder than a real glass has, and the composition may really crystallise or unmix.", "cell": "Number 2 of 6. One cell's values scatter about the glass's.", "atoms_in_the_cell": {"Ge": 28, "Sb": 10, "Te": 64}, "structure": {"method": "A learned potential's quench, last relaxed in r²SCAN+rVV10 by our DFT code.", "cubic_cell_side_angstrom": 15.093, "positions_angstrom": {"Ge": [[2.25, 3.92, 11.2], [2.38, 13.56, 0.67], [4.89, 9.89, 10.97], [11.31, 5.05, 5.71], [14.61, 4.37, 7.12], [13.43, 7.78, 8.34], [12.17, 1.5, 4.85], [6.7, 5.35, 2.7], [9.0, 11.39, 2.76], [3.13, 0.49, 12.39], [9.05, 2.19, 11.47], [2.23, 7.4, 10.64], [0.3, 12.78, 12.92], [10.57, 14.94, 1.82], [12.46, 8.5, 13.01], [4.29, 13.05, 14.14], [1.85, 7.98, 5.18], [5.33, 11.94, 4.46], [13.55, 2.75, 3.27], [0.58, 6.74, 13.88], [7.98, 0.84, 8.48], [5.74, 6.69, 12.09], [14.76, 11.06, 4.58], [5.89, 4.15, 12.01], [2.6, 5.8, 2.07], [9.73, 6.87, 5.07], [7.03, 14.22, 1.33], [3.43, 4.66, 4.13]], "Sb": [[11.41, 10.86, 6.46], [14.29, 11.11, 1.22], [10.23, 7.84, 2.59], [9.37, 5.39, 13.25], [4.5, 1.58, 8.2], [14.17, 11.31, 9.52], [8.93, 9.17, 11.82], [11.07, 13.78, 9.39], [7.81, 12.45, 12.59], [1.11, 0.95, 5.67]], "Te": [[4.04, 10.77, 2.47], [6.34, 14.7, 13.69], [7.75, 9.15, 2.43], [1.37, 13.85, 8.5], [2.85, 9.6, 9.28], [14.6, 9.62, 12.03], [7.4, 5.74, 5.21], [6.25, 1.21, 10.43], [9.45, 12.85, 0.59], [13.17, 6.77, 14.8], [13.68, 1.51, 7.0], [9.43, 7.98, 7.43], [0.9, 7.67, 2.73], [10.35, 1.79, 9.09], [8.52, 1.41, 1.78], [11.42, 10.8, 3.34], [5.35, 10.33, 6.61], [5.62, 11.04, 0.15], [10.62, 9.87, 14.14], [3.66, 8.17, 12.85], [4.06, 13.84, 7.82], [13.83, 13.91, 10.64], [4.95, 6.74, 1.23], [10.17, 13.9, 12.05], [3.52, 3.79, 13.52], [11.45, 14.18, 4.21], [7.52, 7.72, 13.8], [4.21, 6.9, 5.35], [13.71, 2.76, 11.71], [0.28, 13.16, 2.8], [2.12, 10.56, 5.48], [1.61, 11.05, 14.81], [11.36, 10.79, 9.5], [4.01, 0.04, 2.07], [1.73, 1.51, 10.22], [8.27, 4.73, 10.62], [6.53, 7.97, 9.93], [7.38, 3.5, 14.13], [3.75, 5.37, 9.65], [10.02, 2.87, 5.19], [1.0, 0.14, 14.16], [2.3, 3.53, 6.25], [6.5, 12.16, 10.1], [3.11, 12.89, 11.76], [6.76, 1.77, 6.42], [7.7, 13.08, 4.25], [0.85, 1.81, 2.93], [12.06, 5.33, 8.22], [12.74, 0.37, 0.42], [11.26, 2.88, 12.97], [5.36, 3.13, 3.13], [8.16, 10.27, 6.57], [11.01, 7.29, 11.15], [0.03, 5.47, 11.42], [12.32, 3.28, 1.13], [0.78, 6.96, 7.44], [3.98, 14.26, 4.85], [12.91, 12.7, 14.45], [9.08, 5.32, 1.61], [13.69, 12.6, 6.62], [13.01, 8.65, 5.86], [1.21, 4.44, 0.23], [13.73, 5.06, 4.58], [8.3, 13.33, 8.19]]}}, "density": {"method": "The volume that VASP's r²SCAN+rVV10 gave after the learned potential's quench.", "known_error": "It was about 4% under the measured density in 32 chalcogenide glasses and films.", "g_per_cm3": 5.51}, "thermal_conductivity": {"method": "Calculated by the harmonic theory of Allen and Feldman, in r²SCAN+rVV10 without spin, by our plane-wave PAW DFT code. That relaxed the cell's atoms again at its volume, to 0.003 eV/Å, and found its force constants by perturbation theory, at 300 eV and Γ. They were interpolated to 4×4×4 wavevectors. The long-ranged forces of the Born charges are left out in this cell, where the filled and empty levels at that k-point, which may be a defect's, lie within 0.5 eV, and the levels there are smeared by 0.05 eV. A mode's diffusivity sums its couplings to the others by the heat flux, and we gave that sum's delta function a Gaussian's standard deviation of 0.28 meV, which is four spacings of the lower half of the modes. The modes have Bose–Einstein statistics, and the structure is frozen at every temperature. Anharmonicity, the long free paths of sound waves, any electrons' heat and a film's interfaces are left out.", "known_error": "It usually reads low, and it failed its check on changes. For about 35 chalcogenide glasses and films at room temperature, it gave a median of about 0.75 of the measured value, and 0.6 to 1.15 for eight in ten. Most bulk selenides read about 0.7, as did Ge₂Sb₂Te₅, the best-measured film, while one laboratory's films and two Te-rich glasses mostly read high. It followed the changes among bulk Ge–Ga–Se glasses, but among like tellurides it did worse than assuming none. Other temperatures are unchecked, and many such glasses soften or crystallise below 600 K.", "cautions": ["Some of these results are doubtful; see the notes after them."], "at_300_k_w_per_m_k": 0.133, "along_x_y_and_z_at_300_k_w_per_m_k": [0.159, 0.134, 0.105], "by_temperature_w_per_m_k": {"100 K": 0.125, "150 K": 0.13, "200 K": 0.131, "250 K": 0.132, "300 K": 0.133, "400 K": 0.133, "500 K": 0.133, "600 K": 0.133}, "notes_on_the_results": {"cautions": ["In this cell, some interpolated modes away from Γ are imaginary, and are left out."]}}, "notes_on_the_results": {"remarks": ["2 of the 6 melts showed Bragg peaks at first, and ended amorphous only when cooled again, faster."]}, "run_times": ["r²SCAN+rVV10 relaxation, perturbation theory and Allen–Feldman sums in our DFT code (102 atoms): 3,532 s on 16 vCPUs (AMD EPYC)."]}